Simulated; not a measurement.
{"formula": "Sr2CuO2Cl", "space_group": "R-3m", "property": "Pockels effect", "method": {"name": "the symmetry of the structure as r²SCAN relaxed it, within 0.03 Å", "program": "dft", "known_error": "It is exact for that structure, but the relaxation can lose a weak distortion, and can't find one that the starting structure's symmetry forbids."}, "notes": ["The remaining notes are on the crystal's structure and ground state.", "r²SCAN puts Cu's and Ag's filled d levels too high, so such a compound's gap is typically 0.8 to 1.5 eV too narrow, and can close."], "values": {"largest_r_pm_per_V": 0.0, "largest_n3r_pm_per_V": 0.0, "largest_n3r_over_the_permittivity_along_the_field_pm_per_V": 0.0}, "structure": {"cell": {"a": 4.012, "c": 27.456}, "sites": [["Sr", "6c", 0, 0, 0.2441], ["Cu", "3a", 0, 0, 0], ["O", "6c", 0, 0, 0.0653], ["Cl", "3b", 0, 0, 0.5]], "relaxed_in": "r²SCAN", "starting_structure": "a measured one from the Crystallography Open Database"}, "ground_state": {"method": "r²SCAN", "program": "dft", "energy_above_hull_meV_per_atom": 0, "magnetic_order": "none"}, "notes_on_the_results": {"notes": ["It is zero, since the crystal has an inversion centre.", "The remaining notes are on the crystal's structure and ground state.", "The crystal's relaxation began in space group P3_121 with 18 atoms in the primitive cell, and ended within 0.03 Å of the higher symmetry of space group R-3m."]}}